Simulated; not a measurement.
{"formula": "TaFe", "space_group": "Pm-3m", "property": "optical response and colour of a metal", "method": {"name": "r²SCAN", "program": "dft", "known_error": "In our tests on 21 metals, its reflectance near 633 nm missed the measured one by 4 percentage points in the median, but by 19 to 28 in copper, TiN and AuAl₂, and in an earlier test by 38 in VN."}, "notes": ["The spectrum is that of independent particles, without local fields or spin–orbit coupling. The free electrons' damping isn't calculated, but taken as 0.1 eV. The transitions between bands are smeared by 0.1 eV, and their lifetimes, which would smooth peaks and dips, are left out.", "A reflectance is a flat surface's at normal incidence, and the colour is that of its mirror reflection in daylight. They and ε are means over polarisations. The film is free-standing and has that mean ε, and the sunlight is AM1.5G. The sphere is far smaller than the wavelength, and a value for a range is a mean over photon energy.", "These are the figures of the magnetic order that is given, and can change much with that order. The plasma energy and colour can be far off if the moments are false.", "The lowest plasmon is taken as the first energy at which ε₁ rises through zero with an ε₂ under 2, or under 5 if that zero is sharp. The strongest peak of energy loss can lie far higher. Over 8 eV ε₁ often grazes zero, so the plasmon can be many eV wide, and another zero could have counted. Its energy hasn't been tested against measurement.", "The remaining notes are on the crystal's structure and ground state.", "r²SCAN puts the magnetic metals Cr, Fe and Co too low in energy beside many of their compounds, so one that has been made can seem unstable, most of all where that element is among its competing phases.", "r²SCAN can give a metal moments that are too large, or that the real one lacks, and can choose the wrong order."], "caution": "The crystal's structure or ground state is in some doubt; see the notes after the results.", "values": {"unscreened_plasma_energy_of_free_electrons_eV": 5.49, "lowest_plasmon_eV": 20.94, "interband_onset_eV": null, "reflectance_percent": {"450 nm": 53, "550 nm": 52, "633 nm": 54, "650 nm": 53}, "permittivity_at_633_nm": {"ε1": 6.5, "ε2": 25}, "interband_ε2": {"0.5 eV": 22, "0.75 eV": 23, "1 eV": 26, "1.25 eV": 30, "1.5 eV": 27, "2 eV": 24, "3 eV": 20, "5 eV": 14}, "colour_CIELAB": {"L*": 78, "a*": 1, "b*": 0, "C*": 1}, "sunlight_absorbed_by_an_opaque_piece_percent": 43, "daylight_through_a_10_nm_film_percent": 19, "absorption_of_a_small_sphere_in_water_um2_per_um3": {"400 to 700 nm": 10, "700 to 1350 nm": 5.0}, "mean_interband_ε2_from_800_to_2500_nm": 26}, "structure": {"cell": {"a": 3.062}, "sites": [["Ta", "1a", 0, 0, 0], ["Fe", "1b", 0.5, 0.5, 0.5]], "relaxed_in": "r²SCAN", "starting_structure": "a calculated one from the Open Quantum Materials Database"}, "ground_state": {"method": "r²SCAN", "program": "dft", "energy_above_hull_meV_per_atom": 43, "magnetic_order": "ferromagnetic"}, "notes_on_the_results": {"notes": ["The mean ε₁ first rises through zero at 1.02 eV, but with an ε₂ of 29 that is too damped to count as a plasmon. The lowest zero that is sharp, or has little loss, is the plasmon at 20.94 eV.", "Up to 8 eV, the mean ε₂ of the transitions between bands has a local peak of 32 at 1.3 eV. It is already over 1 at 0.3 eV, the lowest energy that is looked at, so no onset is given. A clear window, in which it stays under 1 just above the plasmon, is looked for only where the plasmon lies under 5 eV.", "The absorption of a small sphere of it in water has no strong, clear peak between 0.5 and 5 eV, but rises to 38 μm² per μm³ by 5 eV. The sphere's plasmon needs ε₁ near −3.5 and a small ε₂.", "The remaining notes are on the crystal's structure and ground state.", "Another structure of this formula, one from the Materials Project in space group R-3m, lies 42 meV per atom below the crystal."]}, "run_times": {"this_property": ["r²SCAN single point with independent-particle optics (2 atoms, 8,192 k-points, 36 bands, k·p interpolation between the k-points, spin-polarised): 48 s on 4 vCPUs (Intel Xeon)."]}}